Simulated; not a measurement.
{"formula": "FeRh2Al8", "space_group": "Immm", "property": "electric field gradients and quadrupole couplings", "method": {"name": "r²SCAN", "program": "dft", "known_error": "In our tests on 74 crystals, none a known magnet or with a U, 83 quadrupole couplings lay typically 10% from the measured ones, but small ones can be far off, and in four salts with nearly degenerate d orbitals Fe's Mössbauer splittings were mostly 1.6 to 3 times too large."}, "notes": ["The gradients are for atoms at rest. Vzz is the tensor's principal value of largest size. A coupling is the size of eQVzz/h, for the isotope's tabulated quadrupole moment Q (Stone, IAEA, INDC(NDS)-0833, 2021). A site's number counts its element's sites in the structure's order.", "The gradients are those of the magnetic state, whose order, uneven filling of the orbitals or slight distortion can give a site a gradient or an asymmetry that the structure's symmetry forbids. Where it makes a site's atoms differ, the largest is given. An NQR line leaves out the hyperfine field of that order, which would split it.", "The remaining notes are on the crystal's structure and ground state.", "r²SCAN puts the magnetic metals Cr, Fe and Co too low in energy beside many of their compounds, so one that has been made can seem unstable, most of all where that element is among its competing phases.", "r²SCAN can give a metal moments that are too large, or that the real one lacks, and can choose the wrong order."], "caution": "Some of these results are doubtful; see the notes after them.", "values": {"sites": {"Fe": {"Vzz_1e21_V_per_m2": -3.82, "asymmetry": 0.04}, "Rh": {"Vzz_1e21_V_per_m2": -4.17, "asymmetry": 0.46}, "Al1": {"Vzz_1e21_V_per_m2": -2.38, "asymmetry": 0.19, "Vzz_axis": "along c", "isotope": "27Al", "quadrupole_coupling_size_MHz": 8.45, "highest_NQR_line_MHz": 2.52}, "Al2": {"Vzz_1e21_V_per_m2": 3.54, "asymmetry": 0.63, "Vzz_axis": "along b", "isotope": "27Al", "quadrupole_coupling_size_MHz": 12.5, "highest_NQR_line_MHz": 3.53}, "Al3": {"Vzz_1e21_V_per_m2": 1.35, "asymmetry": 0.4, "Vzz_axis": "along c", "isotope": "27Al", "quadrupole_coupling_size_MHz": 4.79, "highest_NQR_line_MHz": 1.4}}}, "structure": {"cell": {"a": 4.033, "b": 7.398, "c": 10.746}, "sites": [["Fe", "2a", 0, 0, 0], ["Rh", "4i", 0, 0, 0.2973], ["Al", "4h", 0, 0.1822, 0.5], ["Al", "4j", 0.5, 0, 0.1358], ["Al", "8l", 0, 0.2789, 0.1579]], "relaxed_in": "r²SCAN", "starting_structure": "a calculated one from the Alexandria database"}, "ground_state": {"method": "r²SCAN", "program": "dft", "energy_above_hull_meV_per_atom": 43, "magnetic_order": "antiferromagnetic"}, "notes_on_the_results": {"notes": ["By Löwdin's projections, Al1's p orbital along the axis of Vzz holds 0.82 electrons, and the two across it 0.73 each on average; Al2's p orbital along the axis of Vzz holds 0.56 electrons, and the two across it 0.78 each on average; Al3's p orbital along the axis of Vzz holds 0.69 electrons, and the two across it 0.76 each on average. These counts move charge from anions to cations, so they compare only between sites with like neighbours, and to about 0.03 electron. In our tests such counts followed large changes of a gradient, but not always those of about 10%.", "At Fe and Rh, a coarser mesh of k-points may change the gradient by up to a quarter, or by 0.04 × 10²¹ V/m² where it is small."]}, "run_times": {"this_property": ["r²SCAN single point with electric field gradients, 2 runs (22 atoms, spin-polarised): 34 s (300 k-points) and 78 s (648 k-points) on 16 vCPUs (AMD EPYC).", "r²SCAN single point (22 atoms, 300 k-points, spin-polarised): 47 s on 16 vCPUs (AMD EPYC).", "Together these used 42 vCPU-minutes."]}}